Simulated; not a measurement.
{"material": "Pm-3m Fe₄N(111) on Pm-3m YbHg(111)", "family": "joints between two conductors", "design": {"substrate": "YbHg", "film": "Fe4N", "fit": 1}, "method": "Our DFT code. r²SCAN+rVV10 with PAW at 480 eV and a dipole correction, on two stoichiometric slabs that meet at one interface, in vacuum. Each slab is about 12 Å thick. The learned potential PET-MAD, with D3, thins the strained film, relaxes each slab's far face, and searches the placings of a few stored endings. It moves a magnetic metal, and some other magnets, only as a whole, and those thin as a usual metal does. For up to three pairs of endings, DFT then relaxes up to 6 Å on each side of the interface, with the rest of the film rigid, and the same atoms of each slab alone. The values are those of the pair with the highest work of separation less the cost of its two cuts, which is the potential's less what the bare slabs gain in DFT. The crystals were relaxed once beforehand in VASP's r²SCAN+rVV10, and PET-MAD ranked their faces.", "check_against_measurements": {"summary": "The works were compared with published values for 30 pairs. The 6 pairs of solid elements, whose values rest on estimated surface energies, were 0.27 J/m² off (root mean square), but the 24 of a metal on a carbide, nitride or boride, mostly measured as liquid drops and then raised by 28% (the median by which the solid metals' calculated surface energies exceed their liquids' measured surface tensions), were 1.3 J/m² too high on average, and their differences hardly beat predicting none (1.15 against 1.26 J/m²). The work functions of 41 faces, nearly all of elements, were 0.31 eV off, and 0.11 eV too low on average. Works between other compounds, and the distance, are unchecked. About a fifth of the library was added after this comparison: most of its magnets, ordered alloys and semimetals, every crystal of over 24 atoms, and those with Pr, Nd or a noble gas.", "properties": {"work of separation": {"bar": "missed, with an error in a change of 1.18 J/m², against a bar of 0.45 and 1.44 for predicting no change", "least_change_taken_as_resolved": "1.45 J/m²"}, "contact potential": {"bar": "missed, with an error in a change of 0.41 eV, against a bar of 0.30 and 0.82 for predicting no change", "least_change_taken_as_resolved": "0.45 eV"}}}, "no_result": "The electrons did not reach self-consistency.", "run_times": ["structure search with the learned potential PET-MAD and D3 (42 atoms): 122 s on 16 vCPUs (AMD EPYC).", "a step, with no result, 3 runs: 2,124 to 3,092 s each on 16 vCPUs (AMD EPYC, Intel Xeon).", "r²SCAN+rVV10 relaxation of a slab in our DFT code, 2 runs (12 atoms): 63 to 90 s each on 16 vCPUs (AMD EPYC).", "r²SCAN+rVV10 relaxation of a slab in our DFT code, 2 runs (30 atoms): 202 to 889 s each on 16 vCPUs (AMD EPYC, Intel Xeon).", "r²SCAN+rVV10 single point of a slab in our DFT code, 2 runs (12 atoms): 76 to 80 s each on 16 vCPUs (AMD EPYC).", "r²SCAN+rVV10 single point of a slab in our DFT code, 2 runs (30 atoms): 72 to 88 s each on 16 vCPUs (AMD EPYC)."]}